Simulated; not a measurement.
{"property": "capture of carriers at a defect's level", "host": "germanium", "formula": "Ge", "space_group": "Fd-3m", "defect": "Bi on a site of Ge next to a vacancy of Ge", "symbol": "Bi_Ge–v_Ge", "level": "(-2/-3)", "series": ["Capture at the levels of Bi_Ge–v_Ge in germanium", "Capture at the (-2/-3) level of Bi_Ge in germanium, alone and with a neighbouring defect", "Capture at the (-2/-3) level of v_Ge in germanium, alone and with a neighbouring defect"], "method": "Every value is calculated by DFT, and not measured, in our plane-wave PAW DFT code. Each is under its method's name: the screened hybrid HSE06; DD-r²SCAN, which is r²SCAN with a share of 1/ε∞ = 0.065 of unscreened exact exchange; the middle-range hybrid HISS; or plain r²SCAN, whose gap is too narrow. The cell has 216 sites, on the measured lattice (at 298 K, doi:10.1107/S0021889875010965), with a shifted 2×2×2 k-mesh and smooth cutoffs centred on 360 eV (HSE06 and HISS) and 390 eV (DD-r²SCAN and r²SCAN). The defect's runs and the band edges take large frozen cores for Ge. Each charge's start came from a search of many sites, shapes and spins in r²SCAN and HSE06, on an earlier build. HSE06 relaxed those starts. To find two states that a downhill path joins, one charge's structure is then given the other charge and relaxed. Each method relaxed both states at those spins, and followed each along the line through the minima, with closed shells kept unpolarised. Lower electronic states were searched for at both minima's structures, and not at the other points. The points take a looser SCF tolerance than the default, which moved a test's energy by under 0.2 meV. Where the carrier leaves its orbital on the defect, the difference of the two curves is extended as a straight line. Levels have Kumagai and Oba's correction (Phys. Rev. B 89, 195205), and count from that method's own band edges. Cross-sections follow Alkauskas, Yan and Van de Walle (Phys. Rev. B 90, 075202), on each method's anharmonic curves. All take HSE06's electron–phonon coupling with the bands within 26 meV of the edge, uncorrected for the cell's charge, and a point charge's Sommerfeld factor at HSE06's harmonic mean mass. That analysis is by our own code. There is no spin–orbit coupling, dispersion term, vibrational entropy or narrowing of the gap by vibrations.", "lab_check": {"result": "This kind missed most of the marks that were set before it was compared with measurements. Only its levels passed. The figures are HSE06's, mostly for Si, Ge and GaN, and no gate oxide or silicon nitride was checked.", "levels": "Passed in HSE06 and DD-r²SCAN, and missed in the other two. 55 of 57 were found, and missed by 0.13 eV on average (10% of the gap), and by up to 0.67. DD-r²SCAN's missed by 0.13, HISS's by 0.18 and r²SCAN's by 0.28. Differences within a host missed by 0.14 eV, which is 90% of their mean size, though those over 0.2 eV had the right sign in 93% of pairs. The only three in oxides (Ga₂O₃ and ZnO) were all about 0.4 eV too shallow (34 to 71% of their depth). HSE06's gaps of GaN and AlN are 8% too narrow, and the other hybrids' 5 to 16% too wide. Oxides' gaps may be further off.", "relaxation_energies": "Missed. 20 were too large by 0.17 eV on average (53% of the measured mean), as an offset and not a factor, and the other hybrids' were larger still. In GaN about 0.07 eV of that comes from how the measured ones are defined. Changes within a host were good to 28%, and those over 0.1 eV had the right sign in 96% of pairs. Ten phonon energies were 37% too low, largely as they leave out the ions beyond the cell.", "light": "Missed. All 16 energies were too low, by 0.45 eV on average (17%; DD-r²SCAN's missed by 12% and HISS's by 11%) and by up to 1.3 in ZnO, though changes over 0.2 eV within a host all had the right sign. Ten widths in GaN were within 11% on average, but their order was unreliable.", "cross_sections": "Missed badly. 30 of 44 got a value. The 16 that release under three times their relaxation energy were off by a median factor of 10, and by up to 10⁵. The other 14 were off by a median factor of about 6,000, and by up to 10¹⁰ or more, nearly all too low, as were all 7 at attractive centres.", "barriers": "Missed. The cross-sections' own had a value for only 11, which missed by 0.02 eV on average, or as much as their size. Of the 16 classical barriers on the curves, 8 were under 0.1 eV, and the rest were 0.12 to 2.3 eV. So a high barrier or a small cross-section here doesn't show that the real capture is slow."}, "known_error": "A random sample, of 69 levels of 25 defects, was repeated in HSE06 in a cell about twice as large, at one k-point. In gaps over 2 eV the levels moved by 0.3% of the gap on average, the relaxation energies by 1.5% of their mean and the barriers by 5% of theirs. In narrower gaps those were 1.3%, 7% and 27%, the last mostly in a few cases. Cross-sections typically moved under twofold, but at worst by over 10⁵ (in Ge). By the later, fuller set of those repeats, about one in nine distances between the minima, and one in seven Huang–Rhys factors, moved by 10% or more. Searching 26 crossings in all coordinates changed their barriers by about 20% of their mean, and lowered 5 by over 0.1 eV. In a small cell, VASP's HSE06 repeated 172 sums of the two relaxation energies to 0.3% of their mean in the wider gaps, and to 0.5% in the narrower. In one more it ended in another electronic state, and was 55% higher. A barrier that rests on an extended curve is rough. Searching 61 defects again, with three times the random moves, found a lower state at 7 of their 183 stable charges (4%).", "definitions": "Q is the mass-weighted distance along the straight line from the higher charge's minimum (x = 0) to the lower's (x = 1). A charge's relaxation energy is its energy at the other's structure above its own minimum. Its phonon energy is from the cell's curvature along Q about that minimum, and its Huang–Rhys factor counts the phonons in its relaxation. A barrier on the curves is the least classical energy at which the two states meet, with the carrier at its band's edge. Tunnelling or a crossing off the line can make a real activation energy far lower, and a repulsive centre's field adds to it. Marcus's is (released − λ)²/4λ, for the mean relaxation energy λ, where the two are within twofold. A capture is inverted if it releases more than the final charge's relaxation energy. Light's energies are vertical ones, between the level and that band's edge. They're given where they lie in the gap and both charges keep the carrier on the defect, and don't show that it glows. A width is at half height, for a Gaussian. It takes one vibration along the line for all those in the cell, and so is narrower than they would give wherever soft and stiff ones both take part. A cross-section is for direct capture by many phonons alone, into one final structure, and is the coefficient over √(3kT/m), with the density-of-states mass. It leaves out capture through excited or hydrogen-like states, other vibrations, Auger capture and light, so a real one can be far larger. The carrier is taken to be in its band, though many oxides trap holes by themselves. A host's atom between the sites, with an empty site beside it, has sometimes just swung aside by about 1 Å, with its bonds whole. A small v is a vacancy.", "notes_with_values_in_HSE06_unless_they_name_another_method": ["Some of these results are doubtful; see the notes after them."], "band_gap_eV": {"HSE06": 0.79, "DD-r²SCAN": 0.7, "HISS": 1.06, "r²SCAN": 0.45}, "level_above_valence_band_eV": {"HSE06": 0.58, "DD-r²SCAN": 0.56, "HISS": 0.74, "r²SCAN": 0.47}, "distance_between_the_minima_u½Å": {"HSE06": 1.56, "DD-r²SCAN": 1.49, "HISS": 2.44, "r²SCAN": 1.22}, "longest_move_of_an_atom_Å": {"HSE06": 0.06, "DD-r²SCAN": 0.06, "HISS": 0.1, "r²SCAN": 0.05}, "states": [{"charge": -2, "net_spin_μB": 1, "structure_in_HSE06": "One Bi lies 0.62 Å from a 4-fold site of Ge, with 6 Ge at 2.75 to 3.23 Å. A 4-fold site of Ge is empty, 1.83 Å from the Bi.", "relaxation_energy_eV": {"HSE06": 0.04, "DD-r²SCAN": 0.03, "HISS": 0.07, "r²SCAN": 0.03}, "phonon_energy_meV": {"HSE06": 11, "DD-r²SCAN": 11, "HISS": 11, "r²SCAN": 12}, "Huang_Rhys_factor": {"HSE06": 3.3, "DD-r²SCAN": 3.0, "HISS": 6.7, "r²SCAN": 2.1}}, {"charge": -3, "net_spin_μB": 0, "structure_in_HSE06": "One Bi lies 0.66 Å from a 4-fold site of Ge, with 6 Ge at 2.75 to 3.16 Å. A 4-fold site of Ge is empty, 1.79 Å from the Bi.", "relaxation_energy_eV": {"HSE06": 0.05, "DD-r²SCAN": 0.04, "HISS": 0.1, "r²SCAN": 0.03}, "phonon_energy_meV": {"HSE06": 13, "DD-r²SCAN": 13, "HISS": 12, "r²SCAN": 13}, "Huang_Rhys_factor": {"HSE06": 3.8, "DD-r²SCAN": 3.3, "HISS": 8.4, "r²SCAN": 2.3}}], "electron_capture": {"reaction": "Bi_Ge–v_Ge(-2) + e⁻ → Bi_Ge–v_Ge(-3)", "centre": "repulsive", "energy_released_eV": {"HSE06": 0.22, "DD-r²SCAN": 0.15, "HISS": 0.32, "r²SCAN": -0.02}, "barrier_on_the_curves_eV": {"HSE06": 0.08, "DD-r²SCAN": 0.04, "HISS": 0.09, "r²SCAN": 0.02}, "Marcus's_barrier_eV": {"HSE06": 0.16, "DD-r²SCAN": 0.08, "HISS": 0.16, "r²SCAN": 0.02}, "emitted_light_eV": {"HSE06": 0.16, "DD-r²SCAN": 0.11, "HISS": 0.22}, "its_width_at_0_K_eV": {"HSE06": 0.07, "DD-r²SCAN": 0.06, "HISS": 0.09}, "absorbed_light_that_frees_the_carrier_eV": {"HSE06": 0.25, "DD-r²SCAN": 0.18, "HISS": 0.39}, "doubts_on_the_cross_section": "In HSE06 the capture releases over three times its relaxation energy, where one vibration gives far too little, and other routes usually take over. The coupling is that of one of several orbitals of nearly the same energy, so the carrier's own may differ.", "direct_multiphonon_cross_section_at_300_K_cm²": {"HSE06": 5.4e-18, "DD-r²SCAN": 1.7e-17, "HISS": 5e-18, "r²SCAN": 3.6e-19}, "its_range_among_the_hybrids_in_decades": 0.5, "in_HSE06": {"coupling_eV_per_u½Å": 0.0046, "coupling_taken_at": "Bi_Ge–v_Ge(-3)", "Sommerfeld_factor_at_300_K": 0.033, "coefficient_at_300_K_cm³_per_s": 1.4e-10, "cross_section_cm²": {"150 K": 3.1e-19, "450 K": 1.6e-17}, "its_activation_energy_near_300_K_eV": 0.08}}, "hole_capture": {"reaction": "Bi_Ge–v_Ge(-3) + h⁺ → Bi_Ge–v_Ge(-2)", "centre": "attractive", "energy_released_eV": {"HSE06": 0.58, "DD-r²SCAN": 0.56, "HISS": 0.74, "r²SCAN": 0.47}, "barrier_rests_on_an_extended_curve_in": "DD-r²SCAN and r²SCAN", "barrier_on_the_curves_eV": {"HSE06": "not found, as too few points count", "DD-r²SCAN": "over 2.5", "HISS": "not found, as the level stops moving", "r²SCAN": "over 2.5"}, "Marcus's_barrier_eV": {"HSE06": 1.56, "DD-r²SCAN": 1.76, "HISS": 1.22, "r²SCAN": 1.74}, "emitted_light_eV": {"HSE06": 0.54, "DD-r²SCAN": 0.52, "HISS": 0.67, "r²SCAN": 0.44}, "its_width_at_0_K_eV": {"HSE06": 0.04, "DD-r²SCAN": 0.04, "HISS": 0.05, "r²SCAN": 0.04}, "absorbed_light_that_frees_the_carrier_eV": {"HSE06": 0.63, "DD-r²SCAN": 0.6, "HISS": 0.84}, "doubts_on_the_cross_section": "An attractive centre often captures much faster through its hydrogen-like states.", "direct_multiphonon_cross_section_at_300_K_cm²": {"DD-r²SCAN": "under 1e-24", "r²SCAN": "under 1e-24"}, "in_HSE06": {"coupling_eV_per_u½Å": 0.027, "coupling_taken_at": "Bi_Ge–v_Ge(-2)", "Sommerfeld_factor_at_300_K": 8.8}}, "agreement_between_methods": {"the_level_lies": {"in the gap's upper half": "HSE06, DD-r²SCAN and HISS", "outside the gap": "r²SCAN"}, "the_lower_barrier_on_the_curves_is": {"the electron's": "DD-r²SCAN and r²SCAN"}, "the_electron's_capture_is": {"inverted": "HSE06, DD-r²SCAN and HISS", "not inverted": "r²SCAN"}, "the_hole's_capture_is": {"inverted": "HSE06, DD-r²SCAN, HISS and r²SCAN"}, "range_of_λ_among_the_hybrids_as_percent_of_its_mean": 87}, "atoms_in_HSE06": {"orbital_that_takes_the_carrier": "By Löwdin's projections at x = 0.5 and one k-point, which can make like atoms differ, it has 18% on Ge2 (mostly p) and 9% on Ge1 (mostly p), and 26% on the half of the atoms that is furthest from the defect.", "bonds_and_near_distances_that_change_most_Å_from_-2_to_-3": ["Ge3–Bi1 3.233 → 3.161", "Ge2–Bi1 3.233 → 3.161", "Ge3–Ge1 3.417 → 3.371", "Ge1–Bi1 3.205 → 3.160", "Ge2–Ge1 3.416 → 3.371", "Ge10–Ge8 2.471 → 2.451", "Ge9–Ge7 2.471 → 2.451", "Ge2–Ge7 2.510 → 2.494"], "shortest_distances_between_a_vacancy's_neighbours_Å": ["Ge–Bi 3.21 → 3.16 (4.00 in the perfect crystal)", "Ge–Bi 3.23 → 3.16 (4.00 in the perfect crystal)", "Ge–Bi 3.23 → 3.16 (4.00 in the perfect crystal)", "Ge–Ge 3.36 → 3.37 (4.00 in the perfect crystal)", "Ge–Ge 3.42 → 3.37 (4.00 in the perfect crystal)", "Ge–Ge 3.42 → 3.37 (4.00 in the perfect crystal)"], "columns": "atom | place at x = 0, in Å from the defect's middle | move to x = 1, in Å | moments at x = 0 and 1, in μB", "nearest_atoms": ["Bi1 | 0.53 -0.53 -0.53 | -0.02 0.02 0.02 | 0.02 0.00", "Ge1 | -1.74 -0.66 1.74 | 0.01 0.00 -0.01 | 0.04 0.00", "Ge2 | 0.65 1.79 1.73 | 0.01 -0.06 0.00 | 0.12 0.00", "Ge3 | -1.73 1.79 -0.65 | 0.00 -0.06 -0.01 | 0.12 0.00", "Ge4 | 2.32 0.55 -2.32 | -0.01 0.01 0.01 | 0.01 0.00", "Ge5 | -0.55 -2.32 -2.31 | 0.00 0.02 0.01 | 0.02 0.00", "Ge6 | 2.31 -2.32 0.55 | -0.01 0.02 0.00 | 0.02 0.00", "Ge7 | 2.21 0.57 3.28 | 0.03 0.03 0.02 | 0.04 0.00", "Ge8 | -3.28 0.57 -2.21 | -0.02 0.03 -0.02 | 0.04 0.00", "Ge9 | 3.68 1.92 4.73 | 0.02 0.00 0.02 | 0.02 0.00", "Ge10 | -4.73 1.92 -3.68 | -0.02 0.00 -0.02 | 0.02 0.00"]}, "curves_in_HSE06": {"columns": "x | Q in u½Å | the cell's energy in eV above its own minimum, of Bi_Ge–v_Ge(-2) | of Bi_Ge–v_Ge(-3). Brackets mark a point that the curve leaves out, as one charge's electrons are changing their state there or before it, and a dash one that wasn't obtained.", "points": ["-7.89 | -12.29 | 2.483 | –", "-5.79 | -9.02 | 1.396 | –", "-3.86 | -6.02 | 0.612 | (1.148)", "-1.91 | -2.98 | 0.144 | 0.426", "0.00 | 0.00 | 0.000 | 0.052", "0.25 | 0.39 | 0.002 | 0.029", "0.50 | 0.78 | 0.009 | 0.013", "0.75 | 1.17 | 0.022 | 0.003", "1.00 | 1.56 | 0.038 | 0.000", "2.63 | 4.10 | 0.257 | 0.144", "4.30 | 6.71 | (0.759) | 0.611", "5.95 | 9.27 | – | 1.411", "7.64 | 11.90 | – | 2.612"]}, "host_crystal": {"primitive_cell_Å": ["0.0000 2.8289 -2.8289", "-2.8285 -2.8288 0.0000", "0.0000 2.8289 2.8289"], "supercell_matrix": [[3, 6, 3], [3, 0, 3], [3, 0, -3]], "nearest_image_Å": 17, "means_over_directions_in_HSE06": {"optical_permittivity": 15.36, "static_permittivity": 15.4}, "masses_of_one_band_and_valley_in_HSE06": {"electron": {"density_of_states": 0.21, "harmonic_mean": 0.12}, "hole": {"density_of_states": 0.39, "harmonic_mean": 0.077}}}, "notes_on_the_results": {"notes_with_values_in_HSE06_unless_they_name_another_method": ["In HSE06 and r²SCAN the carrier's orbital reaches across much of the cell, so its values may depend on the cell's size.", "In DD-r²SCAN part of the carrier's orbital lies far from the defect's middle, so its values may depend on the cell's size.", "In HISS the level stops moving along the line before it reaches the valence band. An excited state, which an extended curve may follow, or other motions could still take it there, so this doesn't show that holes are captured slowly.", "In HISS the carrier moves to other atoms on the way to the valence band, and the curves follow it. Its first orbital might still reach the band.", "In r²SCAN the level lies outside the gap, so one of the two charges would give up its carrier to a band."]}, "run_times": ["HSE06 relaxation and search for lower electronic states in our DFT code, 3 runs (215 atoms): 31 to 59 s each on one H200.", "HSE06 in our DFT code: both charges' relaxations, the points of both curves, and the searches for lower electronic states (215 atoms): 356 s on one H200.", "HSE06 relaxation of the perfect supercell, and band edges in the primitive cell, in our DFT code (216 atoms): 15 s on one H100.", "HSE06 electron–phonon couplings with the band edges in our DFT code (215 atoms): 243 s on one H200.", "DD-r²SCAN in our DFT code: both charges' relaxations, the points of both curves, and the searches for lower electronic states (215 atoms): 617 s on one H200.", "DD-r²SCAN relaxation of the perfect supercell, and band edges in the primitive cell, in our DFT code (216 atoms): 21 s on one H200.", "HISS in our DFT code: both charges' relaxations, the points of both curves, and the searches for lower electronic states (215 atoms): 475 s on one H200.", "HISS relaxation of the perfect supercell, and band edges in the primitive cell, in our DFT code (216 atoms): 36 s on one H200.", "r²SCAN in our DFT code: both charges' relaxations, the points of both curves, and the searches for lower electronic states (215 atoms): 2,679 s on 32 vCPUs (AMD EPYC).", "r²SCAN relaxation of the perfect supercell, and band edges in the primitive cell, in our DFT code (216 atoms): 46 s on 32 vCPUs (AMD EPYC)."]}